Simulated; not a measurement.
{"formula": "CsInP2S7", "space_group": "C2", "property": "relaxed structure and formation energy", "method": {"name": "r²SCAN+rVV10", "program": "dft"}, "notes": ["The hull is built from a list of measured and predicted phases of these elements, in the same method. Most of those were relaxed by a learned potential and then loosely by DFT, which in a few left the potential's cell as it was.", "A label such as S1 counts that element's sites, in the structure's order.", "The formation energy is relative to bcc Cs, fcc In, black P (measured enthalpies usually start from red P or else from white P, which lies higher) and orthorhombic S₈.", "Our list of phases has no other structure of this formula, so none was compared.", "The gap in r²SCAN+rVV10 is typically 20 to 30% too narrow, by our tests."], "structure": {"cell": {"a": 8.836, "b": 9.897, "c": 6.597, "beta": 97.85}, "sites": [["Cs", "2a", 0, 0, 0], ["In", "2b", 0, 0.6021, 0.5], ["P", "4c", 0.195, 0.2579, 0.5875], ["S", "2b", 0, 0.1298, 0.5], ["S", "4c", 0.1332, 0.4193, 0.7453], ["S", "4c", 0.1707, 0.6398, 0.2106], ["S", "4c", 0.2015, 0.7879, 0.6627]], "relaxed_in": "r²SCAN+rVV10", "before_relaxation": {"source": "a calculated one from the Open Quantum Materials Database", "space_group": "C2", "cell": {"a": 8.937, "b": 10.064, "c": 6.94, "beta": 98.11}, "sites": [["Cs", "2a", 0, 0, 0], ["In", "2b", 0, 0.5787, 0.5], ["P", "4c", 0.1974, 0.237, 0.5796], ["S", "2b", 0, 0.1136, 0.5], ["S", "4c", 0.1431, 0.399, 0.7312], ["S", "4c", 0.1733, 0.6169, 0.227], ["S", "4c", 0.1992, 0.7645, 0.6583]]}}, "values": {"formation_energy_eV_per_atom": -0.677, "energy_above_hull_meV_per_atom": 0, "cohesive_energy_eV_per_atom": 3.59, "band_gap_eV": 2.44, "gap_is_direct": false, "least_direct_gap_eV": 2.48, "density_g_per_cm3": 3.1, "volume_Å3_per_atom": 25.98, "magnetic_order": "none", "dimensions_of_bonding": 3, "is_polar": true, "nearest_neighbours_Å": {"P–S": 2.02, "In–S": 2.6, "Cs–S": 3.53}, "neighbours": {"Cs": "12 S at 3.53 to 4.29 Å [2 more S at 4.69 Å]", "In": "6 S (2 at 2.60, 2 at 2.62 and 2 at 2.68 Å) [InS₆ octahedron, angles 77 to 107°]", "P": "4 S (2 at 2.02, 1 at 2.03 and 1 at 2.15 Å)", "S1": "2 P at 2.15 Å (108° apart) and 2 Cs at 3.54 Å", "S2": "1 P at 2.02 Å, 1 In at 2.60 Å (P–S–In 111°) and 1 Cs at 3.53 Å", "S3": "1 P at 2.03 Å, 1 In at 2.62 Å (P–S–In 87°) and 2 Cs at 3.66 and 4.04 Å", "S4": "1 P at 2.02 Å, 1 In at 2.68 Å (P–S–In 86°) and 2 Cs at 3.69 and 4.29 Å"}, "shortest_distances_of_other_pairs_Å": {"Cs–P": 4.26}, "lowest_mixture_of_other_formulas": [{"formula": "In4(P2S6)3", "space_group": "P2_1/c", "share_of_atoms": 0.424, "formation_energy_eV_per_atom": -0.495, "structure_is_from": "the Materials Project"}, {"formula": "Cs2InP2S7", "space_group": "C2/m", "share_of_atoms": 0.364, "formation_energy_eV_per_atom": -0.878, "structure_is_by_analogy": true}, {"formula": "Cs2P2S6", "space_group": "Immm", "share_of_atoms": 0.151, "formation_energy_eV_per_atom": -0.851, "structure_is_from": "the Materials Project"}, {"formula": "S", "share_of_atoms": 0.061}], "energy_above_that_mixture_meV_per_atom": -19}, "notes_on_the_results": {"notes": ["DFT reaches this structure both by itself and after a learned potential has taken the relaxation's first steps. No distortion of lower symmetry was looked for, except any that an order of spins or orbitals brings, so the crystal may be unstable against one.", "Through its 6 S, In shares edges with 2 P, and corners with 2 P. Through its 4 S, P shares an edge with 1 In, and corners with 1 In and 1 P (P–S–P 108°). That count leaves out Cs.", "No moments survive from a start with parallel spins.", "The band gap is indirect, from Γ to a point near k = (0.19, 0, −0.24). At their nearest, the two edges' k-points lie 0.25 Å⁻¹ apart. The least direct gap lies at a point near k = (0.19, 0, −0.24). Here k is in the reciprocal axes of the conventional cell."], "on_the_method": {"known_error": "On compounds with a large volume per atom in our tests, it missed measured formation enthalpies by 0.06 eV per atom and volumes by 1.7% on average. Its competing phases and elements may have used any of our builds. Put on one zero, their energies agreed within 0.13 meV per atom in nine of ten, but about one magnetic run in fifty ended in another state."}}, "run_times": {"relaxation_and_ground_state": ["The learned potential PET-MAD, first guess at the structure, which DFT may not use (11 atoms): 11 s on 4 vCPUs (AMD EPYC).", "r²SCAN+rVV10 single point, 2 runs (11 atoms, 36 k-points, spin-polarised): 26 s each on 4 vCPUs (Intel Xeon).", "r²SCAN+rVV10 single point (11 atoms, 150 k-points): 11 s on 16 vCPUs (Intel Xeon).", "r²SCAN+rVV10 relaxation (11 atoms, 36 k-points, 9 steps): 13 s on 16 vCPUs (AMD EPYC).", "r²SCAN+rVV10 relaxation (11 atoms, 24 k-points, 7 steps): 20 s on 4 vCPUs (AMD EPYC).", "r²SCAN+rVV10 single point with band energies (11 atoms, 36 k-points, bands at 90 k-points): 10 s on 16 vCPUs (AMD EPYC).", "r²SCAN+rVV10 single point with band energies, 2 runs (11 atoms, 36 k-points): 13 s (bands at 22 k-points) and 18 s (bands at 18 k-points) on 4 vCPUs.", "Together these used 17 vCPU-minutes."]}}